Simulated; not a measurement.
{"formula": "RbHgIrF6", "space_group": "P312", "property": "electric field gradients and quadrupole couplings", "method": {"name": "r²SCAN", "program": "dft", "known_error": "These runs use's own PAW data, which differ from the ground state's."}, "notes": ["The gradients are for atoms at rest. Vzz is the tensor's principal value of largest size. A coupling is the size of eQVzz/h, for the isotope's tabulated quadrupole moment Q (Stone, IAEA, INDC(NDS)-0833, 2021).", "Spin–orbit coupling is left out, which can move the gradients at and beside Hg and Ir. In our tests it moved some heavy elements' by next to nothing, and Bi's in Bi₂Se₃ by over half.", "We haven't compared a gradient at Hg with measurement, so the known error doesn't cover it.", "The remaining notes are on the crystal's structure and ground state.", "In our tests on compounds of Rh, Ir, Pd, Pt or Au with oxygen or a halogen, the gap in r²SCAN was typically 30 to 50% narrower than HSE06's, which may itself be too wide.", "With spin–orbit coupling a gap in r²SCAN is usually too narrow, so it needn't be nearer the real one than the gap without."], "structure": {"cell": {"a": 5.971, "c": 5.59}, "sites": [["Rb", "1a", 0, 0, 0], ["Hg", "1d", "1/3", "2/3", 0.5], ["Ir", "1f", "2/3", "1/3", 0.5], ["F", "6l", 0.386, 0.0447, 0.6865]], "relaxed_in": "r²SCAN", "starting_structure": "a calculated one from the Alexandria database"}, "values": {"sites": {"Rb": {"Vzz_1e21_V_per_m2": -2.37, "asymmetry": 0.0, "isotope": "87Rb", "quadrupole_coupling_size_MHz": 7.66, "highest_NQR_line_MHz": 3.83}, "Hg": {"Vzz_1e21_V_per_m2": 18.6, "asymmetry": 0.0, "Vzz_axis": "along c", "isotope": "201Hg", "quadrupole_coupling_size_MHz": 174, "highest_NQR_line_MHz": 87.2}, "Ir": {"Vzz_1e21_V_per_m2": -5.11, "asymmetry": 0.0, "isotope": "191Ir", "quadrupole_coupling_size_MHz": 101, "highest_NQR_line_MHz": 50.4}, "F": {"Vzz_1e21_V_per_m2": 13.2, "asymmetry": 0.75}}}, "ground_state": {"method": "r²SCAN", "program": "dft", "energy_above_hull_meV_per_atom": 52, "magnetic_order": "none"}, "notes_on_the_results": {"notes": ["The gradient at Ir is less sure than the known error says."]}, "run_times": {"this_property": ["r²SCAN single point with electric field gradients (9 atoms, 7×7×7 k-mesh): 35 s on 4 vCPUs (Intel Xeon)."]}}